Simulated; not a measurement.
{"series": "Rh(MeCp)* → Rh* + (MeCp)* (MeCp is methylcyclopentadienyl, C6H7), on the clean faces of conductors", "what_changes": "the face", "about": "These values are gathered from the members' own records, and the series may have further members that aren't given here. A pair of members is compared in the methods that have both. The methods disagree on it if two put it in opposite orders, each by more than any stated margin, and it's otherwise too close to tell if one is within that margin. Signs are counted likewise. A percentage is null where the mean size is within the margin. Agreement between methods doesn't show that they're right.", "quantities": [{"quantity": "the reaction's energy, in eV", "methods_and_checks": ["Plane-wave PAW DFT. rev-vdW-DF2 made the structures and vibrations, from starts that learned potentials proposed, and r²SCAN+rVV10, optB88-vdW and RPBE are single points on those structures. optB88-vdW is close kin to rev-vdW-DF2, so their agreement shows little, and RPBE has no dispersion, so it binds large fragments too weakly. A star marks what is adsorbed. Each fragment is alone in its cell on a clean face, where a film that grows is crowded and rough. Energies are electronic, with no zero-point energy unless they say so. Against 9 binding energies of H, O and small molecules on Ru, Rh and Ir, derived from measurements, the mean absolute error was 0.33 eV (29% of the mean size) in rev-vdW-DF2, 0.49 (43%) in r²SCAN+rVV10, 0.33 (29%) in optB88-vdW and 0.29 (25%) in RPBE. In rev-vdW-DF2, all of them were too strong. RPBE's error is mostly that of NH₃ and two alkanes, which it binds too weakly or not at all. In rev-vdW-DF2, 7 differences between them of over 0.2 eV (0.61 on average) were 25% off, and 100% had the right sign. So rev-vdW-DF2 missed our pass mark (0.2 eV and 25%, with differences under 50% off and 85% right in sign). Trends between faces are barely tested. No measured case had a halogen, a precursor or a large ligand, or was on Mo or a compound. In all 26 whole reactions that were checked against tabulated enthalpies (of metal halides, carbonyls and RuO₄), all four methods put the way from the gaseous precursor to the film too far uphill, by a mean 1.6 to 1.9 eV a molecule (47% to 57% of the mean size). Their spread doesn't show this error, and how it's shared among the steps is unknown."], "members": [{"member": "Rh(100)", "note": "Rh(MeCp)* has a ligand that touches its Rh only by another atom than the usual C, which is 3.08 Å away. Rh(MeCp)* has a ring that lies on the slab, and holds its Rh by only one carbon, so it's well on the way to splitting.", "rev-vdW-DF2": -0.16, "r²SCAN+rVV10": -0.11, "optB88-vdW": -0.19, "RPBE": -0.29}, {"member": "Rh(111)", "rev-vdW-DF2": 0.17, "r²SCAN+rVV10": 0.11, "optB88-vdW": 0.24, "RPBE": 0.83}, {"member": "Rh(211)", "note": "Rh(MeCp)* has a ring that lies on the slab, and holds its Rh by only one carbon, so it's well on the way to splitting.", "rev-vdW-DF2": 0.1, "r²SCAN+rVV10": 0.14, "optB88-vdW": 0.08, "RPBE": 0.1}], "agreement": {"margin": 0.05, "all methods but RPBE": {"on_each_member's_sign": {"agree": 3, "disagree": 0}, "on_each_pair's_order": {"agree": 2, "disagree": 0, "too_close_to_tell": 1}}, "all methods": {"on_each_member's_sign": {"agree": 3, "disagree": 0}, "on_each_pair's_order": {"agree": 2, "disagree": 0, "too_close_to_tell": 1}}, "r²SCAN+rVV10 against rev-vdW-DF2": {"on_each_member's_sign": {"agree": 3, "disagree": 0}, "on_each_pair's_order": {"agree": 2, "disagree": 0, "too_close_to_tell": 1}, "mean_difference": 0.01, "mean_absolute_difference_as_percent_of_the_mean_size": 34.9, "mean_absolute_difference_in_changes_between_members_as_percent_of_their_mean_size": 33.3}, "optB88-vdW against rev-vdW-DF2": {"on_each_member's_sign": {"agree": 3, "disagree": 0}, "on_each_pair's_order": {"agree": 3, "disagree": 0}, "mean_difference": 0.00667, "mean_absolute_difference_as_percent_of_the_mean_size": 27.9, "mean_absolute_difference_in_changes_between_members_as_percent_of_their_mean_size": 30.3}, "RPBE against rev-vdW-DF2": {"on_each_member's_sign": {"agree": 3, "disagree": 0}, "on_each_pair's_order": {"agree": 3, "disagree": 0}, "mean_difference": 0.177, "mean_absolute_difference_as_percent_of_the_mean_size": 183.7, "mean_absolute_difference_in_changes_between_members_as_percent_of_their_mean_size": 239.4}}}, {"quantity": "the barrier, as the rise from the reactants to the highest of them, the top and the products, in eV", "methods_and_checks": ["Plane-wave PAW DFT. rev-vdW-DF2 made the structures and vibrations, from starts that learned potentials proposed, and r²SCAN+rVV10, optB88-vdW and RPBE are single points on those structures. optB88-vdW is close kin to rev-vdW-DF2, so their agreement shows little, and RPBE has no dispersion, so it binds large fragments too weakly. A star marks what is adsorbed. Each fragment is alone in its cell on a clean face, where a film that grows is crowded and rough. Energies are electronic, with no zero-point energy unless they say so. Against 15 barriers of small molecules on Ru, Rh, Ir and NiAl, derived from measurements (three are those of functionals that match molecular beams, one of them RPBE), the mean absolute error was 0.41 eV (46% of the mean size) in rev-vdW-DF2, 0.50 (55%) in r²SCAN+rVV10, 0.35 (39%) in optB88-vdW and 0.16 (18%) in RPBE. On average rev-vdW-DF2 put the 7 from the gas 0.56 eV (77%) too low, the 5 splittings on the surface 0.29 eV (31%) too low and the 3 recombinations 0.28 eV (22%) too high. In rev-vdW-DF2, 29 differences between them of over 0.2 eV (0.87 on average) were 58% off, and 86% had the right sign. So rev-vdW-DF2 missed our pass mark (0.2 eV and 25%, with differences under 50% off and 85% right in sign). RPBE met it. Trends between faces are barely tested. No measured case had a halogen, a precursor or a large ligand, or was on Mo or a silicide. In all 26 whole reactions that were checked against tabulated enthalpies (of metal halides, carbonyls and RuO₄), all four methods put the way from the gaseous precursor to the film too far uphill, by a mean 1.6 to 1.9 eV a molecule (47% to 57% of the mean size). Their spread doesn't show this error, and how it's shared among the steps is unknown."], "members": [{"member": "Rh(100)", "note": "Rh(MeCp)* has a ligand that touches its Rh only by another atom than the usual C, which is 3.08 Å away. Rh(MeCp)* has a ring that lies on the slab, and holds its Rh by only one carbon, so it's well on the way to splitting.", "rev-vdW-DF2": 0.19, "r²SCAN+rVV10": 0.2, "optB88-vdW": 0.15, "RPBE": 0.16}, {"member": "Rh(111)", "note": "The reactants are still whole on both sides of this saddle, so it only changes how they're bound.", "optB88-vdW": 1.02, "RPBE": 1.64}, {"member": "Rh(211)", "note": "The Rh–C distance is already 2.79 Å in the minimum before this saddle, which is past what counts as a bond. Rh(MeCp)* has a ring that lies on the slab, and holds its Rh by only one carbon, so it's well on the way to splitting.", "rev-vdW-DF2": 0.48, "r²SCAN+rVV10": 0.5, "optB88-vdW": 0.47, "RPBE": 0.61}]}]}